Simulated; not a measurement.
{"formula": "SrGa2O4", "space_group": "P2_1/c", "property": "doping limits", "method": {"name": "r²SCAN supercells of the charged native defects, at one k-point, corrected for their size, and set against HSE06's band edges", "program": "VASP 6.6.1, with our DFT code for the band edges and the permittivity, and pydefect 0.10.1 for the correction", "known_error": "Where two crystals' limits differed by 0.75 eV or more, the one with the lower value had reached the higher measured carrier density in 26 of 26 p-type pairs, mostly against three oxides, and 36 of 47 n-type ones, and in wide gaps the limits can be too hopeful by 0.7 eV or more."}, "notes": ["The limits are from vacancies of Sr, Ga and O; interstitial Sr, Ga and O; the antisites O on Sr, O on Ga, Sr on O, Ga on O, Ga on Sr and Sr on Ga. Of the sites of Ga and O, only three each were calculated. Net charges are in brackets, with any spin. With its electrons paired, each is taken at its usual charges, or, if it has none, at growing charges of both signs, up to one that is too great for it, and beyond 4 only as far as its ions' full charges lead. Unpaired electrons are tried where one of those states has a level for them. A listed state needn't be the defect's stable one anywhere in the gap, and at a high charge may include carriers that the host traps beside it. The supercell has 112 atoms, and its images lie 12.3 Å apart. There, at one mean-value k-point, away from Γ, VASP relaxed 130 defect structures with PBEsol, and then, with r²SCAN, each defect's best at each charge that it held. A relaxation stops, often at its first step in the second functional, once it is predicted to gain under 4 meV more in the first or 8 meV in the second, and that gain is counted. One that runs out of steps may have up to 50 meV left. The size correction (after Kumagai and Oba) uses a static permittivity of 8.4 to 11.0 by axis.", "A limit is the Fermi level at which the first of these native defects costs nothing, and says nothing of whether a dopant dissolves or is shallow.", "The remaining notes are on the crystal's structure and ground state.", "The gap in r²SCAN is typically 20 to 30% too narrow, by our tests."], "caution": "Some of these results are doubtful; see the notes after them.", "structure": {"cell": {"a": 8.387, "b": 8.99, "c": 10.687, "beta": 93.98}, "sites": [["Sr", "4e", 0.0041, 0.2119, 0.3692], ["Sr", "4e", 0.4639, 0.7374, 0.151], ["Ga", "4e", 0.1777, 0.0559, 0.1402], ["Ga", "4e", 0.2201, 0.5645, 0.3697], ["Ga", "4e", 0.2945, 0.1078, 0.6206], ["Ga", "4e", 0.3043, 0.5948, 0.8901], ["O", "4e", 0.0212, 0.0114, 0.8203], ["O", "4e", 0.1524, 0.2439, 0.076], ["O", "4e", 0.2173, 0.5647, 0.0419], ["O", "4e", 0.2261, 0.7495, 0.2926], ["O", "4e", 0.2594, 0.5859, 0.5395], ["O", "4e", 0.2829, 0.0792, 0.2983], ["O", "4e", 0.3516, 0.0585, 0.7859], ["O", "4e", 0.4903, 0.161, 0.5669]], "relaxed_in": "r²SCAN", "starting_structure": "a calculated one from the Materials Project"}, "values": {"host_band_gap_eV": 4.93, "p_type_limit_above_valence_band_eV": null, "n_type_limit_below_conduction_band_eV": -0.5, "growth_for_these_limits": "the best for each doping", "are_only_lower_bounds": true}, "ground_state": {"method": "r²SCAN", "program": "our DFT code", "energy_above_hull_meV_per_atom": 0, "magnetic_order": "none"}, "notes_on_the_results": {"notes": ["Aligned by the mean electrostatic potential, HSE06's valence-band top lies 0.77 eV below r²SCAN's, and its conduction-band bottom 0.33 eV above r²SCAN's, whose gap is 3.83 eV with the supercell's settings. The chemical potentials are bounded by the crystal's competing phases, calculated in our DFT code with r²SCAN at 0 K, and by O₂ at 1000 K and 1 bar, with free energies from CODATA and the NIST-JANAF tables. Any lower form of its own formula is ignored.", "p-type limit: not settled, since the whole cell rearranged around one form of Ga on O (5+), which might pin first. The structures that did settle put it at 1.58 eV or more, counted from the valence-band top into the gap. With the Fermi level at that value, interstitial Sr (2+) costs nothing. This is with chemical potentials, counted from the elements at 0 K, of −5.66 eV for Sr, −3.58 eV for Ga and −1.10 eV for O, in equilibrium with O₂ gas at 1000 K and 1 bar and solid SrGa₁₂O₁₉ from the Materials Project.", "In that growth, with the Fermi level at the valence-band top, the formation energies, in the order in which the donors would pin it, are −3.16 eV for interstitial Sr (2+), −4.04 eV for interstitial Ga (3+), −2.13 eV for the O vacancy (2+), −3.50 eV for Sr on O (4+), −4.17 eV for Ga on O (5+), −1.92 eV for Ga on O (4+, spin 1/2), −0.71 eV for interstitial Ga (2+, spin 1/2), −0.93 eV for Ga on O (3+), −0.16 eV for Ga on Sr (+), −0.05 eV for Sr on O (3+, spin 1/2), 1.33 eV for Sr on O (2+), 2.42 eV for Ga on O (2+, spin 1/2), 1.81 eV for interstitial Ga (+), 4.49 eV for O on Sr (2+), 4.76 eV for O on Sr (+, spin 1/2), 5.36 eV for O on Ga (+) and 5.38 eV for Ga on O (+). For a lower form of O on Sr (2+), O on Sr (4+), O on Ga (3+) and a lower form of Sr on O (4+) there is only a rough estimate from PBEsol, by which each would pin the Fermi level later. Interstitial Sr (2+) has 6 O at 2.44 to 2.93 Å and 1 Ga at 2.94 Å.", "n-type limit: −0.50 eV, counted from the conduction-band bottom into the gap, and so inside the band. Only with the Fermi level there would interstitial O (2−) cost nothing. In a gap this wide, the error in that edge leaves it open whether n-type doping is hindered. This is in the growth that favours n-type doping most, with chemical potentials, counted from the elements at 0 K, of −2.69 eV for Sr, 0.00 eV for Ga and −3.63 eV for O, in equilibrium with elemental Ga and solid Sr₃Ga₄O₉ from the Materials Project.", "In that growth, with the Fermi level at the conduction-band bottom, the formation energies, in the order in which the acceptors would pin it, are 1.01 eV for interstitial O (2−), 1.07 eV for the Sr vacancy (2−), 1.95 eV for the Ga vacancy (3−), 2.93 eV for O on Sr (4−), 4.41 eV for O on Ga (5−), 1.15 eV for Sr on Ga (−), 4.28 eV for O on Sr (3−, spin 1/2), 1.60 eV for Ga on Sr (−), 3.97 eV for the Ga vacancy (2−, spin 1/2), 6.62 eV for O on Ga (3−), 2.89 eV for interstitial O (−, spin 1/2), 2.91 eV for Ga on O (−), 5.93 eV for O on Sr (2−), 8.51 eV for O on Ga (2−, spin 1/2), 4.51 eV for the Sr vacancy (−, spin 1/2), 8.37 eV for O on Sr (−, spin 1/2) and 9.74 eV for O on Ga (−). Interstitial O (2−) has 4 Ga at 1.97 to 2.51 Å and 2 Sr at 2.56 to 2.68 Å, and 2 O atoms have moved 0.7 to 0.9 Å away from it.", "HSE06 often falls short in a gap this wide. DD-RSH-CAM, a hybrid whose exact exchange follows the crystal's screening in r²SCAN, puts the band edges 6.9 eV apart, by our DFT code and without spin–orbit coupling. In oxides that is often 0.5 eV or more too wide. With its edges in place of HSE06's, the same defects would give an n-type limit of 0.04 eV. In our tests on four oxides and nitrides, published n-type limits lay within about 0.2 eV of DD-RSH-CAM's, and three p-type ones between the two hybrids'.", "O on Sr (3+) is left out, since it doesn't hold that charge here, and takes electrons from the valence band or from distant atoms. Sr on O (2−), Sr on O (−), Ga on O (3−) and Ga on O (2−) are left out, since each doesn't hold that charge here, and gives electrons to the conduction band or to distant atoms. O on Ga (4−) is left out, since it gave no energy, so a limit may in truth lie deeper in the gap. Whether a defect holds a charge was tested only in PBEsol or r²SCAN, so a state that is left out might be held with the Fermi level between r²SCAN's band edge and HSE06's. The n-type limit lies beyond r²SCAN's own band edge, so such a state could pin the Fermi level sooner. One of the runs for O on Sr (4−) gave no usable energy, so a cheaper form may have been missed."]}, "run_times": {"this_property": ["Our DFT code, r²SCAN single point (56 atoms, 12 k-points): 14 s on 16 vCPUs (AMD EPYC).", "Our DFT code, HSE06 single point (56 atoms, 8 k-points): 3.0 min on 32 vCPUs (AMD EPYC).", "Our DFT code, r²SCAN single point with band energies (56 atoms, 30 k-points, bands at 4 k-points): 21 s on 16 vCPUs (AMD EPYC).", "Our DFT code, r²SCAN DFPT Γ-point phonons, permittivity and Born charges with their ground state (56 atoms, 12 k-points, further k-points of its own for the field's response): 7.0 min on 16 vCPUs (AMD EPYC).", "pydefect, finite-size charge corrections, 162 runs: 2 to 5 s each on 4 vCPUs, summing to 7.2 min.", "Our DFT code, r²SCAN DFPT permittivity and Born charges with their ground state (56 atoms, 12 k-points, further k-points of its own for the field's response): 93 s on 16 vCPUs (AMD EPYC).", "Our DFT code, RPA@r²SCAN dielectric matrix at one q-point with its ground state (56 atoms, 1 k-point, 3,353 empty bands, 100 eV screening cutoff): 3.3 min on 16 vCPUs (AMD EPYC).", "Our DFT code, DD-RSH-CAM single point (56 atoms, 8 k-points): 4.0 min on 32 vCPUs (AMD EPYC).", "Its runs, timed or not, include those on the perfect crystal, and any on an element, but not those behind its hull of competing phases."]}}